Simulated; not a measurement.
{"formula": "FeRu6Al5", "space_group": "Cmmm", "property": "Mössbauer parameters", "of": {"nucleus": "99Ru"}, "method": {"name": "r²SCAN", "program": "dft", "known_error": "In our tests its isomer shifts missed 11 measured ones by 0.06 mm/s on average, of a range of 1.9."}, "notes": ["The parameters are for atoms at rest. Velocities are for the γ ray of 89.4 keV. The coupling is eQVzz, for the excited level's tabulated quadrupole moment Q of +231 mb (Stone, IAEA, INDC(NDS)-0833, 2021). A site's number counts its element's sites in the structure's order.", "The hyperfine field rests on the calculated magnetic order, leaves out its orbital and dipolar parts, which can be as large, and isn't given as a value. In our tests on two oxides, with parallel spins, it was 0.9 and 2.9 times the measured one.", "The isomer shift is against Ru metal, from the density at the nucleus by a straight line that is fitted to the measured shifts of 11 sites. Four of those are complex ions, which we calculated in salts of our own choice. We haven't compared this nucleus's calculated couplings with measured ones.", "The gradients are those of the magnetic state, whose order, uneven filling of the orbitals or slight distortion can give a site a gradient or an asymmetry that the structure's symmetry forbids.", "The remaining notes are on the crystal's structure and ground state.", "r²SCAN puts the magnetic metals Cr, Fe and Co too low in energy beside many of their compounds, so one that has been made can seem unstable, most of all where that element is among its competing phases.", "r²SCAN can give a metal moments that are too large, or that the real one lacks, and can choose the wrong order."], "structure": {"cell": {"a": 4.208, "b": 12.625, "c": 5.95}, "sites": [["Fe", "2a", 0, 0, 0], ["Ru", "4l", 0, 0.5, 0.2463], ["Ru", "8n", 0, 0.1649, 0.2498], ["Al", "2d", 0, 0, 0.5], ["Al", "4i", 0, 0.3324, 0], ["Al", "4j", 0, 0.3342, 0.5]], "relaxed_in": "r²SCAN", "starting_structure": "a guess, made by putting other elements into another crystal's structure, and relaxing or resizing it with learned potentials"}, "values": {"sites": {"Ru1": {"isomer_shift_mm_per_s": -0.31, "quadrupole_coupling_mm_per_s": -0.2, "Vzz_1e21_V_per_m2": -2.62, "asymmetry": 0.49, "Vzz_axis": "along b", "contact_hyperfine_field_T": null}, "Ru2": {"isomer_shift_mm_per_s": -0.36, "quadrupole_coupling_mm_per_s": 0.17, "Vzz_1e21_V_per_m2": 2.25, "asymmetry": 0.26, "Vzz_axis": "along its bonds to Al and Fe", "contact_hyperfine_field_T": null}}, "mean_isomer_shift_mm_per_s": -0.34}, "ground_state": {"method": "r²SCAN", "program": "dft", "energy_above_hull_meV_per_atom": 4, "magnetic_order": "antiferromagnetic"}, "notes_on_the_results": {"notes": ["At Ru1 the calculation gives a contact hyperfine field of size 9.8 T.", "At Ru2 the calculation gives a contact hyperfine field of size 5.2 T.", "By Löwdin's projections, Ru1's d orbitals hold 7.55 electrons, and dxy + dx²−y² − (dxz + dyz)/2 − dz² is −0.11, with z along the axis of Vzz; Ru2's d orbitals hold 7.58 electrons, and dxy + dx²−y² − (dxz + dyz)/2 − dz² is +0.11, with z along the axis of Vzz. These counts move charge from anions to cations, so they compare only between sites with like neighbours, and to about 0.03 electron. A positive imbalance makes Vzz more positive, but uneven p orbitals, which aren't counted, often outweigh it."]}, "run_times": {"this_property": ["r²SCAN single point with electric field gradients, 2 runs (24 atoms, spin-polarised): 63 s (288 k-points) and 2.0 min (640 k-points) on 16 vCPUs (AMD EPYC).", "r²SCAN single point (24 atoms, 288 k-points, spin-polarised): 89 s on 16 vCPUs (AMD EPYC).", "Together these used 72 vCPU-minutes."]}}